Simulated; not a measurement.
{"guest": "Zr", "face": "tetragonal MoSi₂(110)", "about": "Zr in place of Mo, from the face inwards. That bears on whether it gathers at the face of a growing film of MoSi2, or is buried in it. The face was cut from the crystal with a = 3.22, c = 7.87 Å, with Mo and Si outermost.", "method": "Plane-wave PAW DFT in VASP 6.6.1, with its usual datasets at 450 eV. rev-vdW-DF2 made the structures, from the proposals of the learned potential PET-MAD. RPBE, BEEF-vdW and r²SCAN+rVV10 are single points on those, with all lengths scaled to each one's own lattice. The face is an ideal one, in a small cell with no other defect, and energies are electronic unless they say otherwise. The slab is Mo18Si36, 11.4 Å thick with its lowest 18 atoms held, in a cell of 0.54 nm² by 24.9 Å. Its k-mesh is 3×3 for structures and 5×5 for energies, which are extrapolated from a Gaussian smearing of 0.2 eV, and have a dipole correction. The slab's runs have no spin, and each state was tested for a magnet from one start in rev-vdW-DF2. Against rev-vdW-DF2's, lengths are +0.5% in RPBE, +0.0% in BEEF-vdW, -0.5% in r²SCAN+rVV10. The guest is counted from solid Zr, and the atom that it replaces from solid Mo, which needn't be in equilibrium with this compound.", "search": "One Mo atom was replaced in each of 3 of its planes. At each site, PET-MAD relaxed 32 starts up to 1.5 Å off the site, and DFT the lowest one or two that stayed within 2.4 Å of it and left the other atoms on theirs. Any structure in which whole planes of the film had slid was set aside, even if lower, since these values are for the unfaulted film. The guest may be lower between the atoms, on top of the face, or where a neighbour has filled the site, none of which is sought here, and nor is any barrier.", "known_errors": ["Our check against measurements, mostly quoted ones, had only lone atoms in pure metals, with no halogen and only two on a lattice site. It added the interstitials' zero-point energies. For the deepest H's energy against the enthalpy of solution in the bulk, in 14 cases (H), rev-vdW-DF2 was off by a mean 0.11 eV (24% of their mean size), and by 21% in the changes between them, which met our mark. The first figure is 42% in RPBE, 52% in BEEF-vdW and 23% in r²SCAN+rVV10. For the face's state against the deepest, beside the enthalpy of segregation, in 15 cases (C, S, Si and H), rev-vdW-DF2 was off by a mean 0.29 eV (23% of their mean size), and by 56% in the changes between them, which missed our mark. The first figure is 25% in RPBE, 25% in BEEF-vdW and 30% in r²SCAN+rVV10. Those on a lattice site were off by 0.70 eV (50%) and 0.75 eV (79%), against measurements that we had marked beforehand as weak.", "In random samples, the differences between a case's states and tops moved by a mean 0.01 eV (1% of their mean size) and at most 0.10 eV, in 174 cases, with two more k-points each way in rev-vdW-DF2. Lone atoms' formation energies then moved by a mean 0.01 eV (1% of their mean size) and at most 0.14 eV, in 171 cases. The Bader charges' grid wasn't tested.", "Our DFT code, a second code with its own datasets, differed on the energies between states and tops by a mean 0.02 eV (1% of their mean size) and at most 0.14 eV, in 122 cases, and in r²SCAN+rVV10 by a mean 0.02 eV (1% of their mean size) and at most 0.15 eV, in 122 cases. It didn't repeat the formation energies.", "On lattice sites, a larger slab moved those differences in rev-vdW-DF2 by a mean 0.11 eV (13% of their mean size) and at most 0.53 eV, in 18 cases, and the formation energies by a mean 0.09 eV (5% of their mean size) and at most 0.59 eV, in 20 cases.", "Between the atoms, a larger slab moved those differences in rev-vdW-DF2 by a mean 0.08 eV (4% of their mean size) and at most 0.37 eV, in 9 cases, and the formation energies by a mean 0.05 eV (4% of their mean size) and at most 0.20 eV, in 9 cases.", "With three times the starts, on the same potential, 1 of 119 states and 1 of 15 tops were new or over 0.05 eV lower."], "sites": [{"site_under_the_outermost_atoms_Å": 0.1, "the_guest_lies": "in the site", "formation_energy_eV": {"rev-vdW-DF2": -0.65, "RPBE": -0.55, "BEEF-vdW": -0.54, "r²SCAN+rVV10": -0.61, "range": "0.11 eV, 19% of their mean size", "signs": "agree"}, "energy_over_that_at_4.6_Å_eV": {"rev-vdW-DF2": -1.55, "RPBE": -1.58, "BEEF-vdW": -1.61, "r²SCAN+rVV10": -1.84, "range": "0.29 eV, 18% of their mean size", "signs": "agree"}, "in_rev-vdW-DF2": {"move_off_the_site_Å": 0.42, "height_over_the_clean_face's_outermost_atoms_Å": 0.32, "nearest_neighbours_Å": {"Si": [2.72, 2.72, 2.72, 2.72, 2.72, 2.72, 2.84, 2.84]}, "bader_charge_e": 1.15, "largest_move_of_a_film_atom_Å": 0.1, "it_and_its_neighbours_Å": "Zr 0.00 0.00 0.32; Si 1.34 -2.33 -0.10; Si -1.34 2.33 -0.10; Si 2.70 0.05 0.01; Si 1.39 2.32 0.01; Si -2.70 -0.05 0.01; Si -1.40 -2.32 0.01; Si 0.64 -1.10 -2.22; Si -0.64 1.11 -2.22"}}, {"site_under_the_outermost_atoms_Å": 2.3, "the_guest_lies": "in the site", "formation_energy_eV": {"rev-vdW-DF2": 0.74, "RPBE": 0.89, "BEEF-vdW": 0.94, "r²SCAN+rVV10": 1.08, "range": "0.34 eV, 37% of their mean size", "signs": "agree"}, "energy_over_that_at_4.6_Å_eV": {"rev-vdW-DF2": -0.16, "RPBE": -0.14, "BEEF-vdW": -0.13, "r²SCAN+rVV10": -0.15, "range": "0.03 eV, 21% of their mean size", "signs": "agree"}, "in_rev-vdW-DF2": {"move_off_the_site_Å": 0.15, "height_over_the_clean_face's_outermost_atoms_Å": -2.16, "nearest_neighbours_Å": {"Si": [2.67, 2.67, 2.68, 2.68, 2.68, 2.68, 2.74, 2.74, 2.75, 2.75], "Mo": [3.08, 3.08]}, "bader_charge_e": 1.16, "largest_move_of_a_film_atom_Å": 0.26, "it_and_its_neighbours_Å": "Zr 0.00 0.00 -2.16; Si -1.33 2.31 -2.25; Si 1.33 -2.32 -2.25; Si -1.36 -2.31 -2.24; Si -2.68 -0.02 -2.24; Si 1.36 2.31 -2.24; Si 2.68 0.02 -2.24; Si 0.66 -1.14 -4.57; Si -0.65 1.14 -4.57; Si -0.66 1.14 0.25; Si 0.66 -1.14 0.25; Mo -1.97 -1.13 -0.07; Mo 1.97 1.13 -0.07"}}, {"site_under_the_outermost_atoms_Å": 4.6, "the_guest_lies": "in the site", "formation_energy_eV": {"rev-vdW-DF2": 0.9, "RPBE": 1.03, "BEEF-vdW": 1.07, "r²SCAN+rVV10": 1.23, "range": "0.33 eV, 31% of their mean size", "signs": "agree"}, "in_rev-vdW-DF2": {"move_off_the_site_Å": 0.05, "height_over_the_clean_face's_outermost_atoms_Å": -4.51, "nearest_neighbours_Å": {"Si": [2.67, 2.67, 2.67, 2.67, 2.67, 2.67, 2.69, 2.69, 2.71, 2.71], "Mo": [3.22, 3.22, 3.25, 3.25]}, "bader_charge_e": 1.12, "largest_move_of_a_film_atom_Å": 0.12, "it_and_its_neighbours_Å": "Zr 0.00 0.00 -4.51; Si 1.33 -2.31 -4.51; Si -1.33 2.31 -4.51; Si -1.35 -2.30 -4.51; Si -2.67 -0.01 -4.51; Si 2.67 0.01 -4.51; Si 1.35 2.30 -4.51; Si -0.66 1.14 -6.86; Si 0.66 -1.14 -6.86; Si -0.65 1.13 -2.13; Si 0.65 -1.13 -2.13; Mo -1.97 -1.14 -2.24; Mo 1.97 1.14 -2.24; Mo -1.97 -1.14 -6.83; Mo 1.97 1.14 -6.83"}}], "run_times": ["rev-vdW-DF2 single points on a crystal at several volumes in VASP, 3 runs (1 to 3 atoms): 289 to 444 s each on 16 vCPUs (AMD EPYC, Intel Xeon).", "RPBE single points on a crystal at several volumes in VASP, 3 runs (1 to 3 atoms): 25 to 72 s each on 16 vCPUs (AMD EPYC, Intel Xeon).", "BEEF-vdW single points on a crystal at several volumes in VASP, 3 runs (1 to 3 atoms): 356 to 454 s each on 16 vCPUs (AMD EPYC, Intel Xeon).", "r²SCAN+rVV10 single points on a crystal at several volumes in VASP, 3 runs (1 to 3 atoms): 94 to 568 s each on 16 vCPUs (AMD EPYC).", "a search with the learned potential PET-MAD, 4 runs (54 atoms): 39 to 50 s each on 16 vCPUs (AMD EPYC).", "rev-vdW-DF2 relaxation of a slab in VASP, with the learned potential PET-MAD choosing the steps, 5 runs (54 atoms): 353 to 694 s each on 16 vCPUs (AMD EPYC, Intel Xeon).", "rev-vdW-DF2 single point on a slab in VASP, with Bader's charges by critic2, 4 runs (54 atoms): 416 to 670 s each on 16 vCPUs (AMD EPYC, Intel Xeon).", "RPBE, BEEF-vdW and r²SCAN+rVV10 single points on a slab in VASP, 4 runs (54 atoms): 1,962 to 2,723 s each on 16 vCPUs (AMD EPYC, Intel Xeon).", "rev-vdW-DF2 test for spin in VASP, 4 runs (54 atoms): 799 to 5,185 s each on 16 vCPUs (AMD EPYC, Intel Xeon)."]}